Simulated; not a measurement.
{"formula": "MgNi4O5(O2)2", "space_group": "P2/c", "property": "surface energy and band edges", "of": {"face": "(1 1 -1)", "termination": "half a plane of Ni, with half a plane of MgO2 at 0.31 Å, half a plane of MgO2 at 0.53 Å, half a plane of Ni at 0.84 Å and NiO at 1.23 Å beneath it as cut"}, "method": {"name": "r²SCAN on a slab", "program": "dft"}, "notes": ["The cut isn't flat, but goes round some atoms.", "The cut breaks 6.4 Ni–O (1.82 to 2.01 Å) and 5.1 Mg–O (2.10 to 2.20 Å) bonds per nm², for the two new faces together.", "The slab is bare and stoichiometric. A learned potential (PET-OMat) chose its cut and starting positions, from which r²SCAN relaxed it, with its middle held.", "The remaining notes are on the crystal's structure and ground state.", "r²SCAN can choose the wrong magnetic order, or give one to a crystal that really has none."], "caution": "Some of these results are doubtful; see the notes after them.", "values": {"surface_energy_J_per_m2": null, "ionisation_energy_eV": null, "electron_affinity_eV": null}, "structure": {"cell": {"a": 7.833, "b": 5.264, "c": 11.231, "beta": 132.57}, "sites": [["Mg", "2e", 0, 0.2153, 0.25], ["Ni", "4g", 0.2082, 0.4846, 0.0434], ["Ni", "4g", 0.3573, 0.3901, 0.8438], ["O", "2f", 0.5, 0.5595, 0.25], ["O", "4g", 0.0925, 0.4275, 0.1425], ["O", "4g", 0.215, 0.1382, 0.9831], ["O", "4g", 0.2229, 0.1217, 0.8678], ["O", "4g", 0.3134, 0.3773, 0.4544]], "relaxed_in": "r²SCAN", "starting_structure": "a calculated one from the Alexandria database", "slab": {"atoms": 280, "thickness_A": 21.8, "surface_cell": {"a": 12.4, "b": 12.7, "gamma": 82.5}}}, "ground_state": {"method": "r²SCAN", "program": "dft", "energy_above_hull_meV_per_atom": 272, "magnetic_order": "antiferromagnetic"}, "notes_on_the_results": {"notes": ["More than 3.5 Å below the face, neighbouring atoms move 0.6 Å against each other as the slab relaxes, so it may no longer be a piece of this crystal. So its figures are unreliable, and none is given as a value.", "In r²SCAN+U (U = 2.4 eV on Ni) the crystal has a gap of 0.31 eV. Here it's relaxed and cut without the U, which our slabs keep only for closed shells, or for magnets with a clear gap. The slab's d or f electrons may still have settled in other orbitals than the crystal's, which isn't checked directly.", "The remaining notes are on the crystal's structure and ground state.", "The crystal's relaxation moved far from the starting structure.", "Without a U, the gap in r²SCAN of a compound with moments on an open d shell can be several times too narrow."], "on_the_method": {"known_error": "None applies, since it gives no value."}}, "run_times": {"this_property": ["The learned potential PET-OMat, first guess at the structure, which DFT may not use (56 atoms): 11 s on 4 vCPUs (Intel Xeon).", "The learned potential PET-OMat, screening and relaxations of candidate slabs, 4 runs: from 7 s (at most 96 atoms) to 21 min (at most 200 atoms, 12 faces) on 16 vCPUs (AMD EPYC), summing to 32 min.", "r²SCAN relaxation in a fixed cell, 4 runs (4 k-points, spin-polarised, cell with vacuum): from 83 s (112 atoms, 7 steps) to 27 min (168 atoms, 22 steps) on 16 vCPUs (Intel Xeon), summing to 61 min.", "r²SCAN relaxation in a fixed cell (280 atoms, 4 k-points, spin-polarised, cell with vacuum, 13 steps): 28 min on 32 vCPUs (Intel Xeon).", "r²SCAN single point, 6 runs (spin-polarised): from 58 s (56 atoms, 72 k-points) to 16 min (168 atoms, 9 k-points, cell with vacuum) on 16 vCPUs, summing to 40 min.", "r²SCAN single point (56 atoms, 63 k-points, spin-polarised): 97 s on 4 vCPUs (Intel Xeon 6975P-C).", "r²SCAN single point (280 atoms, 9 k-points, spin-polarised, cell with vacuum): 22 min on 32 vCPUs (Intel Xeon).", "r²SCAN single point with band energies, 3 runs (spin-polarised): from 21 s (56 atoms, 12 k-points, bands at 1 k-point) to 14 min (168 atoms, 9 k-points, bands at 14 k-points, cell with vacuum) on 16 vCPUs (Intel Xeon), summing to 15 min.", "r²SCAN single point with band energies (280 atoms, 9 k-points, bands at 14 k-points, spin-polarised, cell with vacuum): 44 min on 32 vCPUs (Intel Xeon).", "HSE06 single point with band energies (56 atoms, 8 k-points, bands at 4 k-points, spin-polarised): 96 s on 32 vCPUs (Intel Xeon).", "HSE06 single point (112 atoms, 4 k-points, spin-polarised, cell with vacuum): 21 min on 16 vCPUs (Intel Xeon).", "Together these used 96 vCPU-hours.", "These runs were for 3 cuts of its faces together."]}}